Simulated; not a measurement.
{"formula": "SrPbHgO2Cl2", "space_group": "Cm", "property": "spin–orbit splittings at the band edges", "method": {"name": "r²SCAN with spin–orbit coupling", "program": "dft", "known_error": "In our tests on 11 semiconductors with no atom heavier than tellurium, r²SCAN's split-off energies were typically 5% under the measured ones (in Carrier and Wei, arXiv:cond-mat/0403409), while its gaps are usually too narrow, and its spin splittings have had only one test against measurement (Sakano et al., arXiv:1205.3005)."}, "notes": ["The bands, and so the gap, were made self-consistent with spin–orbit coupling, with no atom moved.", "Coordinates of k are in the reciprocal axes of the conventional cell.", "The remaining notes are on the crystal's structure and ground state.", "The gap in r²SCAN is typically 20 to 30% too narrow, by our tests.", "With spin–orbit coupling a gap in r²SCAN is usually too narrow, so it needn't be nearer the real one than the gap without."], "values": {"r²SCAN_gap_without_the_coupling_eV": 3.24, "r²SCAN_gap_with_the_coupling_eV": 3.01, "valence_top_at": "near k = (1.08, 0, −0.17)", "conduction_bottom_at": "near k = (0, 0.04, 0.5)", "valence_spin_splitting_meV": 54, "valence_spin_splitting_coefficient_α_eV_Å": 0.22, "conduction_spin_splitting_meV": 110, "conduction_spin_splitting_coefficient_α_eV_Å": 0.79}, "structure": {"cell": {"a": 11.866, "b": 3.909, "c": 7.826, "beta": 121.72}, "sites": [["Sr", "2a", 0, 0, 0], ["Pb", "2a", 0.3686, 0, 0.5054], ["Hg", "2a", 0.1786, 0, 0.7295], ["O", "2a", 0.3675, 0, 0.8008], ["O", "2a", 0.9898, 0, 0.663], ["Cl", "2a", 0.5741, 0, 0.3447], ["Cl", "2a", 0.7264, 0, 0.0659]], "relaxed_in": "r²SCAN", "starting_structure": "a calculated one from the Open Quantum Materials Database"}, "ground_state": {"method": "r²SCAN", "program": "dft", "energy_above_hull_meV_per_atom": 0, "magnetic_order": "none"}, "notes_on_the_results": {"notes": ["Without the coupling, neither edge is a threefold level that lies clear of the other bands, so no split-off energy is given.", "Spins at the valence edge: the band's two branches lie 54 meV apart. The edge lies 0.137 Å⁻¹ from the zone-boundary point k = (1, 0, 0), where time reversal makes them meet, and 21 meV higher than the band there. Near that point they part by 2αk, with a linear coefficient α of 0.22 eV Å roughly along [0 0 1], 0.13 along [0 1 0], and next to nothing at right angles to both. The spins mix Rashba's pattern with Dresselhaus's. Their component along any one axis makes up at most 75% of their squared length, with each direction of k weighted by its splitting squared. Rashba's pattern makes up 78% of the spins' squared length, with the same weights.", "Spins at the conduction edge: the band's two branches lie 106 meV apart. The edge lies 0.067 Å⁻¹ from the zone-boundary point k = (0, 0, 0.5), where time reversal makes them meet, and 25 meV lower than the band there. Near that point they part by 2αk, with a linear coefficient α of 0.79 eV Å along [0 1 0], 0.49 along [2 0 −1], and next to nothing at right angles to both. The spins turn the opposite way to k as k goes round the point, in Dresselhaus's pattern. Their component along any one axis makes up at most 67% of their squared length, with each direction of k weighted by its splitting squared. Rashba's pattern makes up 4% of the spins' squared length, with the same weights."]}, "run_times": {"this_property": ["r²SCAN+SOC single point with band energies (7 atoms, 60 k-points, with a search for the band edges over many further k-points): 27 s on 16 vCPUs (Intel Xeon)."]}}